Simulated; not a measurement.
{"formula": "Rb5Au2I", "space_group": "I4/mcm", "property": "magnetic ground state among collinear orders", "method": {"name": "r²SCAN", "program": "dft", "known_error": "On metals with no moment on V to Ni or in an f shell in our tests, it told rightly whether a magnet has a net moment or is an antiferromagnet in 4 of 7, gave moments to 7 of 18 that have no magnetic order, and made weak magnets' moments several times too large. Its competing phases and elements may have used any of our builds. Put on one zero, their energies agreed within 0.13 meV per atom in nine of ten, but about one magnetic run in fifty ended in another state."}, "notes": ["The moments are spins alone, and a site's is that within a sphere whose radius is about 0.4 of its atom's shortest bond.", "A label such as Rb1 counts that element's sites, in the structure's order.", "The values with spin–orbit coupling rest on a further run, with no atom moved and the spins started along c. All the others leave it out.", "The polarisation is averaged over about 0.1 eV."], "caution": "Some of these results are doubtful; see the notes after them.", "values": {"magnetic_order": "ferromagnetic", "kind_of_order_is_decided_in_this_method": true, "net_moment_μB_per_formula_unit": 0.97, "magnetisation_T": 0.031, "site_moments_μB": {"Rb1": 0.03, "Rb2": 0.03, "I": 0.03}, "spin_polarisation_at_fermi_level_percent": 15, "with_spin_orbit": {"net_spin_moment_μB_per_formula_unit": 0.78}, "without_it_on_the_same_k_points": {"net_spin_moment_μB_per_formula_unit": 0.81}, "list_of_orders": [{"order": "parallel spins", "energy_meV_per_magnetic_atom": 0}, {"order": "no moments", "energy_meV_per_magnetic_atom": 5.5}]}, "structure": {"cell": {"a": 9.228, "c": 17.112}, "sites": [["Rb", "4c", 0, 0, 0], ["Rb", "16l", 0.1728, 0.6728, 0.1354], ["Au", "8h", 0.3896, 0.8896, 0], ["I", "4a", 0, 0, 0.25]], "relaxed_in": "r²SCAN", "starting_structure": "a calculated one from the Alexandria database"}, "ground_state": {"method": "r²SCAN", "program": "dft", "energy_above_hull_meV_per_atom": 50}, "notes_on_the_results": {"notes": ["By their coarse meshes of k-points, the list's energies can be several meV off.", "DFT often gives a metal weak moments that the real one lacks, so this one's may not be real.", "This is the lowest state found from eight collinear starts. The list's distances and energies, per Rb or I atom, are from rougher runs with fewer k-points, on the structure relaxed from parallel spins. With the two compared states relaxed and with the full k-points, the best other state lies 6.5 meV per Rb or I atom higher. Most of the moment lies outside the spheres of the atoms that count as magnetic, so these energies aren't couplings between those atoms' spins."]}}